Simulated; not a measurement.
{"formula": "Ba6Mn5O16", "space_group": "Cmce", "property": "relaxed structure and formation energy", "method": {"name": "r²SCAN+U (U = 1.7 eV on Mn)", "program": "dft", "known_error": "On oxides and halides with a U in our tests, it missed measured formation enthalpies by 0.03 eV per atom and volumes by 1% on average. Its competing phases and elements may have used any of our builds. Put on one zero, their energies agreed within 0.13 meV per atom in nine of ten, but about one magnetic run in fifty ended in another state."}, "notes": ["The hull is built from a list of measured and predicted phases of these elements, in the same method. Most of those were relaxed by a learned potential and then loosely by DFT, which in a few left the potential's cell as it was.", "The energies of the metals with a U, and of O₂, F₂ and Cl₂, each have a shift that is fitted to measured formation enthalpies.", "A label such as Ba1 counts that element's sites, in the structure's order.", "The formation energy is relative to bcc Ba, Mn's fitted energy and O₂'s fitted energy.", "Our list of phases has no other structure of this formula, so none was compared.", "Its gap is called direct or indirect in the zone of the magnetic cell, which is twice as large as the crystal's primitive cell and folds its bands.", "In our tests on oxides, the gap in r²SCAN with a U missed measured ones by 0.5 eV on average, and was about as often too wide as too narrow.", "r²SCAN+U can choose the wrong magnetic order, or give one to a crystal that really has none."], "caution": "Some of these results are doubtful; see the notes after them.", "structure": {"cell": {"a": 5.716, "b": 13.167, "c": 20.071}, "sites": [["Ba", "8f", 0, 0.0838, 0.322], ["Ba", "8f", 0, 0.1239, 0.8363], ["Ba", "8f", 0, 0.1452, 0.5222], ["Mn", "4a", 0, 0, 0], ["Mn", "8f", 0, 0.121, 0.0928], ["Mn", "8f", 0, 0.2543, 0.6885], ["O", "8e", 0.25, 0.2399, 0.25], ["O", "8f", 0, 0.0891, 0.1841], ["O", "8f", 0, 0.1169, 0.684], ["O", "8f", 0, 0.1451, 0.9984], ["O", "16g", 0.2164, 0.2241, 0.1151], ["O", "16g", 0.2232, 0.0183, 0.069]], "relaxed_in": "r²SCAN+U (U = 1.7 eV on Mn)", "before_relaxation": {"source": "a measured one from the Crystallography Open Database", "space_group": "Cmce", "cell": {"a": 5.707, "b": 13.186, "c": 19.927}, "sites": [["Ba", "8f", 0, 0.0842, 0.3217], ["Ba", "8f", 0, 0.1228, 0.8375], ["Ba", "8f", 0, 0.1456, 0.5196], ["Mn", "4a", 0, 0, 0], ["Mn", "8f", 0, 0.1139, 0.0936], ["Mn", "8f", 0, 0.2497, 0.6871], ["O", "8e", 0.25, 0.237, 0.25], ["O", "8f", 0, 0.097, 0.186], ["O", "8f", 0, 0.112, 0.682], ["O", "8f", 0, 0.156, 0.995], ["O", "16g", 0.224, 0.237, 0.108], ["O", "16g", 0.239, 0.022, 0.069]]}}, "values": {"formation_energy_eV_per_atom": -2.586, "energy_above_hull_meV_per_atom": 0, "band_gap_eV": 2.49, "gap_is_direct": true, "least_direct_gap_eV": 2.49, "density_g_per_cm3": 5.96, "volume_Å3_per_atom": 13.99, "magnetic_order": "antiferromagnetic", "kind_of_order_is_decided_in_this_method": true, "net_moment_μB_per_formula_unit": 0.0, "dimensions_of_bonding": 3, "is_polar": false, "nearest_neighbours_Å": {"Mn–O": 1.81, "Ba–O": 2.65}, "neighbours": {"Ba1": "10 O at 2.65 to 2.89 Å", "Ba2": "11 O at 2.75 to 3.26 Å", "Ba3": "12 O at 2.80 to 3.36 Å [distorted BaO₁₂ anticuboctahedron]", "Mn1, Mn2 and Mn3": "6 O at 1.81 to 2.06 Å [MnO₆ octahedron, uneven bonds, angles 79 to 98°]", "O1": "2 Mn at 1.89 Å (175° apart) and 4 Ba (2 at 2.87 and 2 at 2.89 Å)", "O2 and O6": "2 Mn at 1.88 to 2.06 Å (80° apart) and 4 Ba at 2.77 to 2.96 Å", "O3": "1 Mn at 1.81 Å and 5 Ba at 2.65 to 3.27 Å", "O4 and O5": "2 Mn at 1.89 to 1.94 Å (80 to 82° apart) and 4 Ba (3 at 2.75 to 2.89 and 1 at 3.26 to 3.36 Å)"}, "shortest_distances_of_other_pairs_Å": {"Mn–Mn": 2.45, "Ba–Mn": 3.37, "Ba–Ba": 3.86}, "lowest_mixture_of_other_formulas": [{"formula": "Ba4Mn3O10", "space_group": "Cmce", "share_of_atoms": 0.63, "formation_energy_eV_per_atom": -2.608, "structure_is_from": "the Materials Project"}, {"formula": "BaMnO3", "space_group": "P6_3mc", "share_of_atoms": 0.37, "formation_energy_eV_per_atom": -2.539, "structure_is_from": "the Materials Project"}], "energy_above_that_mixture_meV_per_atom": -4}, "measured": ["Measured at an unlisted temperature: a = 5.707 Å, b = 13.186 Å and c = 19.927 Å (Boulahya et al., Chemistry of Materials 14, 4006, 2002; COD 4002470). The relaxed volume is 0.7% larger. In the measured cell, the relaxed fractional coordinates put every atom within 0.23 Å of its measured place. One Mn atom's 6 nearest O in the measured crystal lie at a mean of 1.99 Å, and in the relaxed one the same atoms lie at a mean of 1.90 Å. Either the calculation or the measurement may be at fault, since published coordinates are often much less sure than the cell.", "Measured: volume 13.88 Å³/atom (diffraction)."], "notes_on_the_results": {"notes": ["DFT reaches this structure both by itself and after a learned potential has taken the relaxation's first steps. No distortion of lower symmetry was looked for, except any that an order of spins or orbitals brings, so the crystal may be unstable against one.", "Through its 10 O, Ba1 shares faces with 7 Ba and 5 Mn, an edge with 1 Ba, and corners with 6 Ba and 4 Mn. Through its 11 O, Ba2 shares faces with 8 Ba and 5 Mn, an edge with 1 Ba, and corners with 7 Ba and 4 Mn. Through its 12 O, Ba3 shares faces with 8 Ba and 6 Mn, and corners with 7 Ba and 5 Mn. Through their 6 O, Mn1 and Mn2 each share faces with 6 Ba and 2 Mn, and corners with 6 Ba. Through its 6 O, Mn3 shares faces with 7 Ba and 1 Mn, and corners with 4 Ba and 2 Mn (Mn–O–Mn 175°).", "The relaxed crystal is itself among the listed phases, one from the Materials Project, and the Materials Project or the COD lists a sample in its space group.", "In rougher runs, whose k-points may differ, another magnetic order lies only 1.4 meV per Mn above the one that is given, and has a gap in r²SCAN+U that is about 0.3 eV narrower.", "Occupations of the d shells' natural orbitals, out of 1 for each spin, with U = 1.7 eV on Mn: Mn1, majority 0.99 × 2, 0.98, 0.49 × 2 and minority 0.34 × 2, 0.15, 0.14 × 2; Mn2, majority 0.99 × 2, 0.98, 0.49 × 2 and minority 0.34 × 2, 0.15, 0.14 × 2; Mn3, majority 0.99 × 3, 0.49, 0.46 and minority 0.33, 0.31, 0.16 × 2, 0.15."]}, "run_times": {"relaxation_and_ground_state": ["The learned potential PET-OMat, first guess at the structure, which DFT may not use (54 atoms): 13 s on 4 vCPUs (AMD EPYC).", "r²SCAN+U single point, 87 runs (spin-polarised): from 18 s (54 atoms, 16 k-points, light settings) to 3.1 min (108 atoms, 36 k-points) on 16 vCPUs (AMD EPYC), summing to 42 min.", "r²SCAN+U single point (54 atoms, 16 k-points, light settings): 44 s on 4 vCPUs (AMD EPYC).", "r²SCAN+U relaxation, 6 runs (spin-polarised): from 43 s (54 atoms, 12 k-points, 6 steps) to 92 s (108 atoms, 8 k-points, 7 steps) on 16 vCPUs (AMD EPYC), summing to 6.1 min.", "r²SCAN+U single point with band energies, 2 runs (108 atoms, 36 k-points, spin-polarised): 2.6 min (bands at 17 k-points) and 4.1 min (bands at 27 k-points) on 16 vCPUs (AMD EPYC).", "Together these used 15 vCPU-hours."]}}